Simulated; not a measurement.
{"formula": "Ag2ZnO4", "space_group": "I4_1/a", "property": "dielectric response", "method": {"name": "r²SCAN perturbation theory, at 0 K", "program": "dft", "known_error": "In our tests against measurements, in r²SCAN, electronic permittivities over 5, in transition metals' compounds, were typically 16% too high (12 crystals)."}, "notes": ["In our tests on crystals that have gaps under 1.5 eV and no Pb or Bi, the electronic permittivity was up to 40% off.", "The indices and the reflectance, at normal incidence, hold well below the gap and above the vibrations, and the polarisability is by Clausius and Mossotti's relation. A single permittivity is a mean over directions, and the single index and the reflectance follow from the mean electronic permittivity. The principal indices are listed lowest first, and the birefringence is their spread.", "Tensors have x along a and y in the plane of a and b, and a Born tensor is that of the atom at its site's listed position, with a row for each direction of the field.", "The listed frequencies are harmonic, at Γ and transverse, with each degenerate set given once, and a negative one is imaginary. Stability away from Γ wasn't calculated.", "The remaining notes are on the crystal's structure and ground state.", "The gap of an oxide of Zn, Cd, In or tetravalent Sn in r²SCAN is often half the real one."], "caution": "Some of these results are doubtful; see the notes after them.", "values": {"static_permittivity": null, "electronic_permittivity": 10.3, "ionic_permittivity": null, "refractive_index": 3.21, "principal_refractive_indices": [3.075, 3.075, 3.457], "birefringence": 0.381, "reflectance_below_the_gap": 0.275, "electronic_polarisability_Å3_per_formula_unit": 14.6, "static_permittivity_tensor": null, "electronic_permittivity_tensor": [[9.46, 0, 0], [0, 9.46, 0], [0, 0, 11.9]], "born_charges_e": [{"site": "Ag", "mean": 2.0, "tensor": [[2.78, 0.49, -0.35], [0.33, 0.61, 0.2], [0.49, -0.19, 2.6]]}, {"site": "Zn", "mean": 2.7, "tensor": [[2.99, -0.12, 0], [0.12, 2.99, 0], [0, 0, 2.13]]}, {"site": "O", "mean": -1.67, "tensor": [[-1.47, 0.16, 0.78], [0.18, -1.72, -0.65], [0.57, -0.6, -1.83]]}], "infrared_active_frequencies_cm-1": [-34, 136, 151, 165, 196, 216, 352, 359, 525, 526, 589, 599], "permittivity_that_each_adds": null, "other_optical_frequencies_cm-1": [18, 125, 157, 200, 231, 274, 284, 296, 376, 440, 466, 475, 518, 519, 535, 578, 599], "highest_polar_longitudinal_frequency_cm-1": 643}, "structure": {"origin_choice": 2, "cell": {"a": 5.584, "c": 10.382}, "sites": [["Ag", "8c", 0, 0, 0], ["Zn", "4b", 0, 0.25, 0.625], ["O", "16f", 0.1885, 0.0622, 0.8381]], "relaxed_in": "r²SCAN", "starting_structure": "a guess, made by putting other elements into a structure that a learned potential had relaxed, and scaling its cell"}, "ground_state": {"method": "r²SCAN", "program": "dft", "energy_above_hull_meV_per_atom": 115, "magnetic_order": "none"}, "notes_on_the_results": {"notes": ["The least direct gap is only 1.11 eV in r²SCAN, whose gaps are usually too narrow, so the electronic permittivity and the figures that follow from it may be too large. In our tests r²SCAN's ε∞ was 7% above measurement in GaAs, but 29% in Cu₂O, whose band edge has d states.", "The static permittivity is too unsure to count as a result. A vibration at Γ is imaginary, at 34i cm⁻¹, so in r²SCAN the crystal would distort, unless zero-point motion or heat holds it. The ions' response holds only at a minimum. Moving the atoms along the vibration at 34i cm⁻¹ would lower the space group to I4_1. From the electrons and the real vibrations alone, the static permittivity would be 13.7 in the plane of a and b and 14.0 along c, with a mean of 13.8.", "The lowest optical vibration's kinetic energy is 81% Zn and 14% Ag, and the highest one's 85% O and 15% Ag.", "The structure's symmetry forbids piezoelectricity."]}, "run_times": {"this_property": ["r²SCAN DFPT Γ-point phonons, permittivity and Born charges with their ground state (14 atoms, 128 k-points, further k-points of its own for the field's response): 42 s on 16 vCPUs (AMD EPYC).", "r²SCAN DFPT Γ-point phonons with their ground state (14 atoms, 600 k-points): 2.2 min on 16 vCPUs (AMD EPYC).", "Together these used 46 vCPU-minutes."]}}